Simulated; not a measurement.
{"material": "amorphous SiO₂/largely crystalline HfO₂ with an oxide layer of 75% Sr and 25% Mo", "family": "dipole layers between amorphous silica and largely crystalline hafnia", "design": {"dopant": "Sr", "codopant": "Mo", "share": 25}, "added_cations_1e14_per_cm2": {"Mo": 1.81, "Sr": 5.44}, "method": "Learned potentials made this structure. NEP89 quenched the two films, and PET-MAD relaxed them, and then, with every mass set to 25 u, melted the middle of the stack at 5000 K, held it at 3200 K for 4.5 ps, cooled it to 1400 K in 9 ps and then to 100 K, and relaxed it. r²SCAN at 500 eV (PAW, Γ point, dipole correction) then relaxed it for up to 12 steps, towards 0.12 eV/Å. Atoms tagged 0 stayed where the potentials put them, and those tagged 2 moved as one body. The undoped stacks' and crystalline oxides' values were calculated beforehand in the DFT code, with the same PAW files. A threshold shift is the vacuum step of a blank, which is the same stack with a layer of HfO₂, less this stack's.", "check_against_measurements": "This method missed its check: for six elements, differences between mean shifts were 0.32 V off, where 0.25 was allowed and predicting no change gives 0.44. That supports a large change's direction, and not its size. The other quantities are unchecked. No measured shift was compared for Mo. Measured with Sr alone, in other stacks: the most negative of five caps of unknown dose (Kirsch et al., Applied Physics Letters, 2008), whose shifts were 0.25 to 0.6 V in size (Sivasubramani et al., VLSI Symposium 2007).", "limits": "There is no silicon channel, gate metal or fixed charge, and the layer was put at the interface by hand. The potentials have no explicit long-range electrostatics. PET-MAD's energies favour large dipoles more than r²SCAN's do, so it probably exaggerates differences between layers. The slab's free faces can set its gap. The melt's height is fixed by an assumed volume for each oxide, which the added thickness mostly repeats.", "note": "This is one small glass. Its step scatters from glass to glass by 0.6 to 1.2 V, depending on the layer, so only the mean of many is a prediction. A state's shares are as the DFT code divides it among the atoms, and another division would give other shares.", "zero_of_the_shifts": "The blank only adds HfO₂ to HfO₂, which should shift nothing, yet its vacuum step lies 0.26 ± 0.05 V from that of the stack with no layer, for an unknown cause. So the zero of these shifts is unsure by about that much, and those from the blank were mostly more negative than the measured ones.", "threshold_shift_of_all_cells_V": {"mean": -0.851, "standard_error": 0.081, "cells": 127, "mean_from_the_stack_with_no_layer": -0.588}, "r2SCAN": {"vacuum_step_hafnia_less_silica_eV": -0.158, "slab_gap_eV": 2.21, "highest_filled_state_shares": {"O": 0.94, "Si": 0.01, "Hf": 0.04, "Mo": 0.0, "Sr": 0.01}, "lowest_empty_state_shares": {"O": 0.4, "Si": 0.0, "Hf": 0.01, "Mo": 0.57, "Sr": 0.02}, "threshold_shift_V": -0.858, "largest_force_left_eV_per_angstrom": 0.069, "dopants": {"Mo": {"effective_coordination_number": 3.86, "oxygen_bond_angstrom": 1.782, "share_of_its_oxygens_on_Si": 0.12, "share_of_its_oxygens_on_Hf": 0.38}, "Sr": {"effective_coordination_number": 4.85, "oxygen_bond_angstrom": 2.494, "share_of_its_oxygens_on_Si": 0.54, "share_of_its_oxygens_on_Hf": 0.38}}, "Si_O_Si_bridges": 42, "oxygens_on_one_Si": 12, "O_O_bonds": 0}, "structure_from_the_learned_potentials": {"cell_angstrom": [10.5, 10.5, 30.0], "elements": "O Si O O O Si Si Si Si O O Si O O O O Si O O O O O O Si O Si O O O O O Si O O O O Si O O Si O O Si O Si Si O O O Si Si Si Si O Si Si O Si O O O Si Si O O O O O O O O O O Hf O O O Hf Hf Hf O O O Hf O O O O Hf Hf Hf Hf O Hf Hf O O O O O Hf Hf O O O Hf Hf Hf O O O O O O O Hf O O O O O O O Hf O O Hf Hf Hf O O Hf O O O O Hf O O O O O O Hf O O O Mo O O Sr O Sr O Mo O O Sr O O Sr Sr O Sr", "tags": "10011101111111000001100011010111011110101011100001010001110100000111000122221112212121111111212211222121222122221112111221121212211122112211221211111111111111111111", "positions_angstrom": [[7.433, 0.953, 14.284], [4.524, 10.298, 6.101], [1.972, 4.996, 6.647], [5.335, 9.118, 10.022], [3.571, 2.907, 10.79], [3.007, 9.896, 17.145], [3.104, 3.962, 7.217], [10.162, 6.897, 12.54], [7.132, 9.952, 13.559], [1.274, 8.595, 10.186], [9.707, 7.965, 13.568], [5.126, 8.794, 11.616], [4.354, 5.496, 10.872], [6.892, 4.803, 11.106], [4.598, 0.019, 7.739], [3.506, 0.895, 5.438], [0.924, 6.164, 7.112], [7.426, 4.479, 6.494], [9.435, 8.549, 8.811], [8.797, 1.966, 12.273], [7.082, 8.99, 14.8], [1.912, 10.171, 7.042], [0.801, 6.593, 8.681], [9.848, 1.529, 6.445], [1.36, 6.608, 12.867], [5.848, 6.131, 10.902], [3.828, 8.836, 5.877], [6.725, 1.171, 10.789], [4.62, 3.964, 6.55], [3.113, 10.396, 10.071], [3.538, 8.49, 11.791], [0.065, 7.704, 9.641], [3.237, 8.404, 8.395], [1.15, 1.34, 14.346], [4.106, 9.87, 16.001], [1.218, 3.245, 16.338], [0.699, 2.764, 14.873], [7.57, 10.186, 7.694], [1.36, 3.838, 13.685], [2.565, 8.672, 6.921], [8.163, 9.937, 12.311], [9.697, 3.078, 6.852], [8.138, 0.734, 11.292], [5.871, 7.353, 11.951], [1.074, 5.018, 12.588], [2.15, 1.126, 6.32], [9.974, 0.565, 7.758], [9.91, 5.659, 6.728], [6.497, 2.114, 7.081], [3.247, 4.386, 10.317], [7.138, 0.727, 6.51], [8.274, 2.328, 13.811], [8.919, 4.444, 7.2], [8.658, 4.427, 8.818], [4.135, 9.626, 9.024], [7.282, 4.973, 9.486], [5.639, 9.815, 12.772], [2.318, 9.37, 11.113], [6.092, 4.233, 8.696], [1.574, 10.128, 12.272], [2.488, 2.455, 7.216], [8.942, 10.105, 8.576], [6.124, 3.7, 7.153], [1.508, 7.546, 6.438], [8.492, 1.073, 5.666], [6.686, 6.521, 9.523], [9.077, 0.316, 10.043], [9.823, 7.136, 10.946], [3.309, 4.565, 8.682], [6.03, 0.002, 5.565], [0.724, 1.404, 5.588], [1.798, 4.633, 11.149], [3.577, 2.724, 22.744], [5.327, 3.841, 23.026], [0.081, 5.251, 22.544], [5.321, 5.212, 24.495], [3.347, 6.733, 18.728], [7.179, 0.284, 20.293], [7.098, 5.709, 20.527], [7.08, 1.258, 24.135], [7.078, 0.001, 22.553], [8.432, 6.894, 17.465], [1.826, 10.461, 24.507], [5.459, 3.097, 19.04], [7.075, 7.975, 22.736], [5.303, 9.384, 20.789], [1.88, 9.364, 20.89], [6.953, 5.453, 15.486], [1.74, 8.089, 19.213], [3.542, 0.2, 20.504], [0.202, 5.428, 20.413], [1.634, 2.501, 18.335], [3.566, 5.252, 22.544], [8.856, 2.988, 19.143], [8.831, 3.839, 23.029], [8.824, 5.214, 24.496], [1.935, 1.371, 20.132], [5.202, 3.939, 20.86], [8.833, 10.462, 24.505], [5.328, 10.462, 24.509], [5.325, 9.092, 23.036], [3.42, 5.275, 20.381], [3.574, 10.5, 22.552], [5.117, 6.408, 20.604], [0.08, 2.724, 22.746], [3.571, 6.503, 24.129], [1.828, 3.842, 23.032], [0.04, 0.333, 20.381], [0.079, 0.002, 22.548], [0.074, 7.976, 22.739], [5.331, 2.404, 24.555], [1.82, 7.655, 24.559], [6.975, 4.458, 18.989], [5.651, 8.151, 17.395], [4.582, 2.888, 14.181], [3.579, 1.255, 24.135], [7.159, 1.87, 18.782], [9.01, 6.615, 20.611], [10.039, 5.727, 15.562], [1.83, 2.404, 24.562], [5.326, 7.652, 24.557], [1.819, 4.112, 20.981], [8.822, 1.449, 20.659], [7.073, 6.505, 24.125], [7.67, 9.766, 18.698], [7.07, 5.25, 22.54], [5.086, 7.936, 19.191], [8.826, 9.092, 23.032], [0.08, 1.253, 24.136], [9.538, 2.787, 14.71], [0.084, 9.375, 19.034], [8.905, 8.11, 19.199], [7.082, 2.725, 22.742], [8.821, 7.654, 24.556], [0.256, 6.829, 18.72], [10.327, 1.621, 18.677], [1.824, 9.092, 23.032], [3.573, 7.975, 22.745], [5.107, 1.324, 19.99], [1.84, 6.646, 20.713], [1.824, 5.212, 24.506], [8.829, 2.405, 24.562], [8.822, 9.396, 20.923], [0.074, 6.506, 24.129], [4.379, 5.197, 15.454], [8.886, 4.117, 20.832], [3.435, 3.75, 18.742], [5.532, 3.879, 15.238], [7.008, 7.462, 19.585], [1.92, 8.669, 17.006], [0.876, 9.432, 14.452], [0.321, 4.128, 18.838], [1.669, 5.633, 16.906], [8.721, 3.93, 17.201], [8.536, 5.494, 16.407], [2.438, 0.894, 17.43], [7.085, 3.435, 13.945], [5.621, 2.764, 11.905], [3.529, 9.491, 18.775], [9.947, 5.22, 12.544], [6.461, 10.439, 16.71], [1.616, 1.912, 11.941], [5.602, 2.986, 16.768], [5.202, 7.609, 15.23]]}, "structure_after_r2SCAN": {"cell_angstrom": [10.5, 10.5, 30.0], "elements": "O Si O O O Si Si Si Si O O Si O O O O Si O O O O O O Si O Si O O O O O Si O O O O Si O O Si O O Si O Si Si O O O Si Si Si Si O Si Si O Si O O O Si Si O O O O O O O O O O Hf O O O Hf Hf Hf O O O Hf O O O O Hf Hf Hf Hf O Hf Hf O O O O O Hf Hf O O O Hf Hf Hf O O O O O O O Hf O O O O O O O Hf O O Hf Hf Hf O O Hf O O O O Hf O O O O O O Hf O O O Mo O O Sr O Sr O Mo O O Sr O O Sr Sr O Sr", "tags": "10011101111111000001100011010111011110101011100001010001110100000111000122221112212121111111212211222121222122221112111221121212211122112211221211111111111111111111", "positions_angstrom": [[7.396, 0.826, 14.21], [4.524, 10.298, 6.101], [1.972, 4.996, 6.647], [5.329, 9.041, 9.971], [3.429, 2.849, 10.696], [2.663, 9.886, 16.808], [3.104, 3.962, 7.217], [10.002, 6.82, 12.473], [7.068, 9.856, 13.464], [1.259, 8.592, 10.167], [9.435, 7.844, 13.486], [5.097, 8.727, 11.554], [4.36, 5.393, 10.895], [6.898, 4.755, 11.104], [4.598, 0.019, 7.739], [3.506, 0.895, 5.438], [0.924, 6.164, 7.112], [7.426, 4.479, 6.494], [9.435, 8.549, 8.811], [8.559, 1.937, 12.148], [6.934, 8.874, 14.675], [1.912, 10.171, 7.042], [0.801, 6.593, 8.681], [9.848, 1.529, 6.445], [1.181, 6.553, 12.851], [5.839, 6.065, 10.918], [3.828, 8.836, 5.877], [6.624, 1.023, 10.567], [4.62, 3.964, 6.55], [3.127, 10.362, 10.102], [3.519, 8.376, 11.732], [0.055, 7.702, 9.628], [3.237, 8.404, 8.395], [0.827, 1.312, 14.131], [3.754, 9.92, 15.654], [0.977, 3.235, 16.105], [0.451, 2.746, 14.668], [7.57, 10.186, 7.694], [1.2, 3.776, 13.514], [2.565, 8.672, 6.921], [8.071, 9.869, 12.192], [9.697, 3.078, 6.852], [8.015, 0.672, 11.186], [5.837, 7.301, 11.949], [0.946, 4.979, 12.457], [2.15, 1.126, 6.32], [9.974, 0.565, 7.758], [9.91, 5.659, 6.728], [6.497, 2.114, 7.081], [3.191, 4.36, 10.3], [7.138, 0.727, 6.51], [8.058, 2.271, 13.693], [8.919, 4.444, 7.2], [8.658, 4.427, 8.818], [4.135, 9.626, 9.024], [7.287, 4.963, 9.494], [5.561, 9.793, 12.678], [2.313, 9.31, 11.125], [6.092, 4.233, 8.696], [1.578, 10.047, 12.294], [2.488, 2.455, 7.216], [8.942, 10.105, 8.576], [6.124, 3.7, 7.153], [1.508, 7.546, 6.438], [8.492, 1.073, 5.666], [6.678, 6.498, 9.549], [9.087, 0.325, 10.026], [9.76, 7.13, 10.883], [3.309, 4.565, 8.682], [6.03, 0.002, 5.565], [0.724, 1.404, 5.588], [1.744, 4.69, 11.051], [3.178, 2.622, 22.335], [4.928, 3.739, 22.616], [-0.318, 5.149, 22.134], [4.922, 5.11, 24.085], [2.966, 6.664, 18.336], [6.766, 0.2, 19.914], [6.697, 5.59, 20.123], [6.681, 1.156, 23.726], [6.679, -0.101, 22.144], [8.09, 6.827, 17.01], [1.427, 10.359, 24.098], [5.058, 3.01, 18.645], [6.676, 7.873, 22.327], [4.919, 9.295, 20.394], [1.483, 9.267, 20.478], [6.58, 5.473, 14.982], [1.347, 8.001, 18.82], [3.14, 0.12, 20.117], [-0.204, 5.346, 20.012], [1.256, 2.475, 18.092], [3.167, 5.15, 22.134], [8.458, 2.892, 18.751], [8.432, 3.737, 22.619], [8.425, 5.112, 24.086], [1.52, 1.284, 19.821], [4.823, 3.851, 20.462], [8.434, 10.36, 24.096], [4.929, 10.36, 24.099], [4.926, 8.99, 22.626], [3.037, 5.208, 19.99], [3.175, 10.398, 22.142], [4.731, 6.329, 20.229], [-0.319, 2.622, 22.337], [3.172, 6.401, 23.72], [1.429, 3.74, 22.623], [-0.375, 0.226, 19.976], [-0.32, -0.1, 22.138], [-0.325, 7.874, 22.33], [4.932, 2.302, 24.145], [1.421, 7.553, 24.149], [6.568, 4.346, 18.586], [5.229, 8.141, 17.013], [4.231, 3.21, 13.733], [3.18, 1.153, 23.726], [6.751, 1.766, 18.35], [8.613, 6.53, 20.213], [9.772, 5.626, 15.203], [1.431, 2.302, 24.153], [4.926, 7.55, 24.148], [1.427, 4.007, 20.537], [8.413, 1.362, 20.251], [6.674, 6.403, 23.715], [7.255, 9.661, 18.34], [6.671, 5.148, 22.13], [4.711, 7.855, 18.806], [8.427, 8.99, 22.622], [-0.319, 1.151, 23.726], [9.307, 2.848, 14.524], [-0.315, 9.281, 18.606], [8.505, 8.005, 18.805], [6.683, 2.623, 22.332], [8.422, 7.552, 24.146], [-0.114, 6.731, 18.315], [9.94, 1.521, 18.292], [1.424, 8.99, 22.623], [3.174, 7.873, 22.336], [4.706, 1.239, 19.597], [1.446, 6.559, 20.317], [1.425, 5.11, 24.096], [8.43, 2.303, 24.152], [8.432, 9.302, 20.514], [-0.326, 6.404, 23.719], [4.004, 5.298, 15.321], [8.458, 4.03, 20.432], [3.062, 3.71, 18.364], [5.165, 4.005, 14.955], [6.623, 7.299, 19.108], [1.584, 8.648, 16.602], [0.475, 9.458, 14.393], [-0.165, 4.015, 18.478], [1.512, 5.622, 16.448], [8.268, 3.938, 16.798], [8.206, 5.459, 15.936], [2.067, 0.86, 17.151], [6.792, 3.254, 13.796], [5.535, 2.664, 11.688], [3.157, 9.422, 18.4], [9.82, 5.15, 12.344], [6.088, 10.468, 16.43], [1.49, 1.811, 11.812], [5.15, 2.96, 16.383], [4.862, 7.664, 14.855]]}, "run_times": ["melt and quench of 2 cells with the learned potential PET-MAD, 64 runs (164 atoms): 2,013 to 4,847 s each on 4 vCPUs (AMD EPYC, Intel Xeon).", "r²SCAN relaxation, 128 runs (164 atoms): 104 to 1,006 s each on 16 vCPUs (AMD EPYC, Intel Xeon).", "HSE06 single point, 4 runs (164 atoms): 482 to 941 s each on 16 vCPUs (AMD EPYC, Intel Xeon)."]}